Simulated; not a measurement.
{"formula": "K3AlAs2", "space_group": "P-1", "property": "point defect", "of": {"defect": "interstitial K"}, "method": {"name": "DD-RSH-CAM supercell at one k-point, with the atoms held where r²SCAN+rVV10 left them after a search in PBEsol, and corrected for its size", "program": "VASP 6.6.1, with our DFT code for the band gap and the permittivities, and pydefect 0.10.1 for the correction"}, "notes": ["Charges from +1 to −1 were calculated, in a supercell of 96 atoms whose images lie 12.6 Å apart. There, at one mean-value k-point, away from Γ, VASP relaxed seven defect structures with PBEsol, and then, with r²SCAN+rVV10, the best at each charge that the defect held. A relaxation stops, often at its first step in the second functional, once it is predicted to gain under 4 meV more in the first or 8 meV in the second, and that gain is counted. One that runs out of steps may have up to 50 meV left. The size correction (after Kumagai and Oba) uses a static permittivity of 9.0 to 13.5 by axis.", "Only its likeliest places were calculated, so a lower one may have been missed. Only the nearest neighbours are listed, so longer bonds may be left out."], "caution": "Some of these results are doubtful; see the notes after them.", "values": {"host_band_gap_eV": 1.61, "stable_charges": [1, 0], "transition_levels": [{"charges": "+1/0", "above_valence_band_eV": 1.43, "below_conduction_band_eV": 0.18}]}, "structure": {"cell": {"a": 8.983, "b": 12.05, "c": 15.443, "alpha": 96.96, "beta": 106.77, "gamma": 108}, "sites": [["K", "2i", 0.0122, 0.2611, 0.317], ["K", "2i", 0.0182, 0.101, 0.6941], ["K", "2i", 0.0698, 0.3923, 0.5897], ["K", "2i", 0.1531, 0.5812, 0.9757], ["K", "2i", 0.1701, 0.0747, 0.1562], ["K", "2i", 0.2157, 0.5809, 0.257], ["K", "2i", 0.3061, 0.8743, 0.9796], ["K", "2i", 0.3323, 0.7443, 0.6179], ["K", "2i", 0.3847, 0.3994, 0.8519], ["K", "2i", 0.3994, 0.8793, 0.4155], ["K", "2i", 0.4198, 0.0698, 0.7543], ["K", "2i", 0.4643, 0.4178, 0.3086], ["Al", "2i", 0.0867, 0.2318, 0.9468], ["Al", "2i", 0.1683, 0.1109, 0.5098], ["Al", "2i", 0.4173, 0.3559, 0.5088], ["Al", "2i", 0.4287, 0.2815, 0.0771], ["As", "2i", 0.1337, 0.9061, 0.54], ["As", "2i", 0.172, 0.7942, 0.1586], ["As", "2i", 0.2269, 0.373, 0.0948], ["As", "2i", 0.2775, 0.1284, 0.9315], ["As", "2i", 0.2852, 0.5112, 0.4614], ["As", "2i", 0.3023, 0.6635, 0.8147], ["As", "2i", 0.3071, 0.1582, 0.3916], ["As", "2i", 0.3661, 0.2797, 0.646]], "relaxed_in": "r²SCAN+rVV10", "starting_structure": "a measured one from the Crystallography Open Database"}, "ground_state": {"method": "r²SCAN+rVV10", "program": "our DFT code", "energy_above_hull_meV_per_atom": 0, "magnetic_order": "none"}, "notes_on_the_results": {"notes": ["VASP then ran DD-RSH-CAM on three of the defect's structures and on the perfect cell, with the atoms held. Those are the states that were stable in r²SCAN or might become so, and the hybrid hasn't tested any other charge. The valence-band top is the perfect cell's highest level, moved by r²SCAN's step from its k-point to the true top, and the gap of 1.6 eV is DD-RSH-CAM's by our DFT code. DD-RSH-CAM's share of exact exchange falls from 100% at short range to 18% at long range, which is the inverse of the crystal's electronic permittivity, and is half way between at 0.4 Å.", "As the Fermi level rises through the gap, the defect's charge goes from +1 to 0. (+1/0) lies 1.43 eV above the valence-band top and 0.18 eV below the conduction-band bottom. No negative state was found to be stable in the gap (though the crossing (0/−1) lies only 0.01 eV inside the conduction band).", "Counting from the valence-band top, the study from r²SCAN+rVV10's energies, in HSE06's gap of 1.2 eV, has (+1/0) at 1.09 eV. That puts (+1/0) 0.07 eV below HSE06's conduction-band bottom.", "At a charge of +1, it has 3 K at 3.09 to 3.37 Å, 3 As at 3.19 to 3.40 Å and 1 Al at 3.73 Å, and 3 K atoms have moved 0.7 to 0.8 Å away from it. At a charge of 0, with one unpaired electron and 53% of the atoms' spin on one Al, one As and two K, it has 3 K at 3.14 to 3.44 Å, 3 As at 3.31 to 3.43 Å and 1 Al at 3.43 Å, and 2 K atoms have moved 1.1 to 1.2 Å off their sites.", "Another form of this crystal is 3 meV per atom lower, so this one may be unstable to a distortion that this supercell can't hold.", "The remaining notes are on the crystal's structure and ground state.", "At its size, the gap in r²SCAN+rVV10 is typically 20 to 40% too narrow, by our tests, and can be under half the real one."], "on_the_method": {"known_error": "This sort of defect wasn't checked systematically, but donors' levels deeper than 0.1 eV were 0.4 eV from measured ones on average, and anion vacancies' 0.2 eV."}}, "run_times": {"this_property": ["Our DFT code, r²SCAN DFPT permittivity and Born charges with their ground state (48 atoms, 18 k-points, further k-points of its own for the field's response): 18 min on 16 vCPUs (Intel Xeon).", "Our DFT code, RPA@r²SCAN dielectric matrix at one q-point with its ground state (48 atoms, 1 k-point, 6,178 empty bands, 100 eV screening cutoff): 13 min on 16 vCPUs (Intel Xeon).", "Our DFT code, DD-RSH-CAM single point (48 atoms, 4 k-points): 12 min on 32 vCPUs (AMD EPYC).", "Our DFT code, r²SCAN single point, 2 runs (48 atoms): 19 s (8 k-points) and 29 s (30 k-points) on 16 vCPUs.", "Our DFT code, r²SCAN single point with band energies, 3 runs (48 atoms, 18 k-points): from 20 s (bands at 7 k-points) to 2.4 min (bands at 94 k-points) on 16 vCPUs, summing to 3.6 min.", "Our DFT code, HSE06 single point (48 atoms, 4 k-points): 14 min on 32 vCPUs (Intel Xeon).", "Our DFT code, r²SCAN DFPT Γ-point phonons, permittivity and Born charges with their ground state (48 atoms, 18 k-points, further k-points of its own for the field's response): 93 min on 16 vCPUs (Intel Xeon).", "pydefect, finite-size charge corrections, 9 runs: 2 to 4 s each on 4 vCPUs (AMD EPYC), summing to 25 s.", "Its runs, timed or not, include those on the perfect crystal, and the semilocal search for the defect's structures."]}}